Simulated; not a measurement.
{"formula": "MnPt6Sb", "space_group": "P4/mmm", "property": "plasma frequency and Fermi velocity", "method": {"name": "r²SCAN", "program": "The DFT code and BoltzTraP2 26.3.1", "known_error": "In our tests on 28 metals, its plasma frequencies missed the measured ones by 13% in the median and were mostly too high, most of all in the magnets Fe and FeSn, at 1.7 and 2.6 times the measured."}, "notes": ["BoltzTraP2 interpolated the bands from 546 irreducible k-points. The sums over the Fermi surface are at 300 K, without spin–orbit coupling. The plasma frequency is Drude's, unscreened. All electrons are taken to have one mean free path λ, which isn't calculated. Correlations that make electrons heavier are left out.", "These are the figures of the magnetic order that is given, and can change much with that order.", "The remaining notes are on the crystal's structure and ground state.", "r²SCAN can give a metal moments that are too large, or that the real one lacks, and can choose the wrong order."], "structure": {"cell": {"a": 3.97, "c": 8.013}, "sites": [["Mn", "1a", 0, 0, 0], ["Pt", "1c", 0.5, 0.5, 0], ["Pt", "1d", 0.5, 0.5, 0.5], ["Pt", "4i", 0, 0.5, 0.2407], ["Sb", "1b", 0, 0, 0.5]], "relaxed_in": "r²SCAN", "starting_structure": "a calculated one from the Alexandria database"}, "values": {"plasma_frequency_eV": 2.76, "rms_fermi_velocity_1e5_m_per_s": 3.16, "resistivity_times_mean_free_path_1e-16_ohm_m2": 22.7, "lowest_plasma_frequency_eV": 1.71, "highest_plasma_frequency_eV": 3.16, "resistivity_times_mean_free_path_along_best_axis_1e-16_ohm_m2": 17.8, "resistivity_times_mean_free_path_along_worst_axis_1e-16_ohm_m2": 50.6}, "ground_state": {"method": "r²SCAN", "program": "dft", "energy_above_hull_meV_per_atom": 35, "magnetic_order": "antiferromagnetic"}, "notes_on_the_results": {"notes": ["The plasma frequency is 3.16 eV in the ab plane and 1.71 along c, with a root mean square of 2.76. On their own k-mesh, these sums have 0.46 states per eV and atom at the Fermi level.", "The resistivity times λ is 17.8 × 10⁻¹⁶ Ω m² in the ab plane and 50.6 along c, with a harmonic mean of 22.7."]}, "run_times": {"this_property": ["r²SCAN single point with band energies, 8 runs (16 atoms, 324 k-points, spin-polarised): from 29 s (bands at 44 k-points) to 92 s (bands at 320 k-points) on 16 vCPUs (AMD EPYC), summing to 8.4 min.", "BoltzTraP2, band interpolation and Boltzmann transport, 4 runs (16 atoms): from 5 s (20 bands, 44 irreducible k-points) to 10 s (22 bands, 546 irreducible k-points) on 4 vCPUs (AMD EPYC), summing to 27 s.", "Together these used 2.3 vCPU-hours."]}}